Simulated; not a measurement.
{"material": "amorphous B₇₅N₁₆C₉ at 2.434 g/cm³", "family": "covalent amorphous films", "design": {"base": "B", "second": "N", "second_percent": 16, "third": "C", "third_percent": 9, "fourth": null, "fourth_percent": 0, "packing": 85}, "nominal_atomic_percent": {"B": 75.0, "C": 9.0, "N": 16.0}, "method": "One cell of this glass, which learned potentials quenched from the melt and DFT then relaxed. One cell's values scatter about the glass's. Springs hindered gas molecules from forming while it was hot, and where there is Si they also hinder any O from bonding to C or H. The density is an input. So fast a quench leaves far more dangling bonds than a real film has, and the composition may really crystallise or unmix. VASP then calculated the cells in r²SCAN+rVV10 at one k-point, without spin. A cell counts as relaxed if no force is over 0.15 eV/Å. A learned potential proposes how the ions follow a strain or a field, and directions in which it slides are pinned. That can leave one cell's modulus a fifth too high. The moduli are Voigt's averages, an upper bound. Neighbours are counted within 0.4 Å of the sum of their covalent radii but not across four-membered rings, and their means are over the atoms other than hydrogen. The mean bond length averages each kind of bond's median, and leaves out bonds to hydrogen. The formation energy is from the elements' crystals and molecules, whose runs had their own cutoff and k-meshes, with no correction. The electrons' responses are plain r²SCAN's. The spectrum is of independent electrons on a finer mesh, with the empty bands raised by HSE06's shift. The index is at 633 nm, from ε∞ in a finite field, with that spectrum's dispersion. A defect's absorption can pull a cell's index below √ε∞.", "check_against_measurements": {"summary": "Against measurements on deposited films, at their measured densities, this method's mean error, and its root-mean-square error in a change, were: Young's modulus 15% high and 31% (9 cases, and 4 with no value); index 31% high and 76% (10 cases, and 7 with no value); dielectric constant κ 4% low and 23% (13 cases, and 1 with no value). Over amorphous materials of all sorts, they were 1% high and 2% for 50 bond lengths, and 1% high and 13% for 53 coordination numbers. The index did no better than predicting no change. No formation energy or thermal conductivity was compared.", "properties": {"Young's modulus": {"bar": "missed, with an error in a change of 31%, against a bar of 22% and 143% for predicting no change", "least_change_taken_as_resolved": "37%"}, "dielectric constant κ": {"bar": "missed, with an error in a change of 23%, against a bar of 15% and 40% for predicting no change", "least_change_taken_as_resolved": "27%"}, "mean bond length": {"bar": "missed, with an error in a change of 2.7% among films, against a bar of 2% and 22% for predicting no change", "least_change_taken_as_resolved": "4%"}, "mean coordination number": {"bar": "missed, with an error in a change of 13% (15% among films), against a bar of 10% and 69% for predicting no change", "least_change_taken_as_resolved": "17%"}}, "failed": {"refractive index": "an error in a change of 76%, against a bar of 3.5% and 18% for predicting no change"}}, "atoms_in_the_cell": {"B": 76, "C": 9, "N": 16}, "density_g_per_cm3": 2.434, "youngs_modulus_gpa": 352.987, "mean_coordination": 4.614, "mean_bond_length_angstrom": 1.708, "formation_energy_ev_per_atom": -0.134, "pressure_gpa": -3.686, "bulk_modulus_gpa": 179.267, "shear_modulus_gpa": 150.614, "failures": [], "structure_from_the_learned_potential": {"cubic_cell_side_angstrom": 9.233, "positions_angstrom": {"B": [[0.967, 8.386, 2.24], [4.768, 2.128, 6.515], [7.216, 9.11, 6.443], [4.317, 1.104, 2.881], [0.434, 3.974, 3.713], [4.478, 3.635, 2.507], [0.556, 7.917, 6.408], [7.643, 8.835, 9.217], [7.071, 4.517, 6.221], [7.729, 1.025, 1.926], [6.113, 1.832, 5.632], [0.893, 3.312, 8.713], [8.019, 7.549, 6.33], [7.456, 6.826, 4.553], [0.012, 8.015, 0.094], [3.998, 7.229, 8.833], [1.814, 0.812, 4.199], [2.541, 2.355, 3.554], [3.865, 1.019, 7.428], [0.379, 3.215, 5.274], [5.708, 5.089, 7.223], [2.586, 2.196, 8.236], [5.548, 1.523, 7.996], [2.383, 6.936, 7.95], [8.283, 2.641, 3.993], [3.734, 3.085, 0.099], [3.546, 6.05, 2.234], [8.591, 7.166, 7.972], [8.915, 5.639, 8.727], [5.021, 5.677, 4.285], [4.389, 3.712, 6.649], [7.017, 3.935, 3.172], [3.756, 7.589, 7.086], [4.009, 8.27, 1.087], [8.789, 9.169, 5.82], [6.356, 2.846, 0.984], [0.734, 0.294, 0.045], [3.046, 2.489, 6.579], [5.133, 5.707, 8.847], [1.369, 7.353, 4.939], [8.965, 4.364, 6.489], [0.731, 1.573, 8.168], [8.119, 5.727, 5.525], [8.627, 6.275, 1.073], [7.199, 7.804, 2.23], [5.4, 6.967, 7.62], [7.357, 0.062, 4.229], [6.257, 5.955, 0.757], [2.812, 5.914, 0.003], [5.321, 4.647, 5.564], [4.09, 1.41, 9.183], [2.622, 4.936, 3.911], [2.124, 4.049, 1.674], [6.964, 0.557, 7.982], [1.051, 8.005, 8.049], [8.887, 3.223, 1.449], [0.471, 5.05, 5.082], [1.862, 2.114, 5.288], [6.872, 7.96, 7.686], [4.768, 4.07, 8.349], [8.0, 2.828, 5.992], [4.952, 2.846, 4.919], [8.4, 1.335, 6.97], [8.333, 1.352, 8.848], [6.712, 5.092, 4.493], [3.07, 3.877, 7.778], [6.728, 3.296, 4.83], [0.913, 0.308, 6.913], [1.97, 5.225, 7.809], [2.45, 1.052, 1.939], [2.716, 6.111, 6.384], [2.343, 0.565, 6.024], [4.353, 7.903, 3.583], [0.005, 0.294, 4.205], [4.81, 0.05, 5.254], [4.48, 6.433, 6.003]], "C": [[0.416, 4.589, 7.892], [3.703, 9.035, 6.391], [1.24, 8.542, 3.795], [5.288, 2.646, 9.066], [1.893, 5.839, 4.968], [7.83, 2.227, 0.845], [8.138, 1.151, 3.426], [8.498, 3.865, 2.796], [3.925, 0.617, 1.366]], "N": [[4.752, 7.053, 4.666], [4.462, 0.063, 3.829], [1.301, 0.329, 1.414], [0.966, 3.435, 0.92], [1.882, 3.826, 3.227], [0.271, 7.386, 1.433], [7.209, 6.471, 1.54], [4.021, 5.068, 3.296], [7.286, 7.891, 3.669], [4.179, 2.511, 3.589], [4.048, 7.394, 2.262], [2.575, 5.535, 1.339], [3.442, 3.4, 1.447], [5.966, 3.608, 2.153], [6.317, 0.391, 5.342], [7.229, 8.967, 1.414]]}}, "structure_relaxed_by_dft": {"cubic_cell_side_angstrom": 9.233, "positions_angstrom": {"B": [[0.924, 8.312, 2.213], [4.823, 2.194, 6.55], [7.169, 9.101, 6.403], [3.988, 1.216, 2.856], [0.466, 3.965, 3.718], [4.512, 3.684, 2.499], [0.574, 7.931, 6.365], [7.717, 8.812, 9.222], [7.14, 4.484, 6.292], [7.741, 1.028, 1.919], [6.149, 1.878, 5.663], [0.886, 3.27, 8.732], [8.039, 7.518, 6.347], [7.513, 6.772, 4.556], [9.231, 7.921, 0.073], [3.992, 7.203, 8.813], [2.375, 0.572, 4.011], [2.671, 2.683, 3.863], [3.889, 1.043, 7.442], [0.437, 3.125, 5.285], [5.83, 5.037, 7.282], [2.601, 2.187, 8.219], [5.554, 1.477, 8.036], [2.369, 6.93, 7.975], [8.277, 2.621, 4.053], [3.761, 3.094, 0.109], [3.565, 6.09, 2.21], [8.51, 7.1, 7.988], [8.839, 5.594, 8.749], [5.026, 5.779, 4.285], [4.354, 3.78, 6.589], [7.038, 3.937, 3.186], [3.745, 7.572, 7.058], [4.033, 8.271, 1.021], [8.736, 9.123, 5.788], [6.37, 2.841, 1.0], [0.636, 0.239, 0.003], [3.076, 2.473, 6.561], [5.18, 5.665, 8.788], [1.382, 7.379, 4.928], [8.976, 4.29, 6.514], [0.734, 1.533, 8.143], [8.162, 5.684, 5.555], [8.573, 6.204, 1.095], [7.228, 7.805, 2.247], [5.399, 6.974, 7.646], [7.341, 0.061, 4.258], [6.245, 5.925, 0.764], [2.811, 5.895, 0.007], [5.135, 4.954, 5.717], [4.096, 1.407, 9.166], [2.653, 5.018, 3.887], [2.161, 4.057, 1.677], [6.959, 0.52, 7.995], [1.017, 7.946, 8.026], [8.915, 3.225, 1.467], [0.513, 4.994, 5.12], [1.96, 2.088, 5.228], [6.848, 7.963, 7.651], [4.793, 4.011, 8.276], [8.011, 2.792, 5.963], [4.987, 2.88, 4.962], [8.384, 1.29, 6.925], [8.359, 1.41, 8.82], [6.68, 5.067, 4.577], [3.059, 3.871, 7.748], [6.768, 3.304, 4.828], [0.863, 0.309, 6.884], [1.963, 5.217, 7.832], [2.469, 0.774, 1.804], [2.637, 6.107, 6.401], [2.313, 0.62, 6.113], [4.23, 7.987, 3.553], [9.202, 0.189, 4.143], [4.7, 0.091, 5.272], [4.488, 6.565, 5.884]], "C": [[0.379, 4.55, 7.931], [3.678, 9.057, 6.442], [1.261, 8.538, 3.755], [5.308, 2.618, 9.084], [1.91, 5.85, 4.969], [7.852, 2.242, 0.84], [8.151, 1.135, 3.418], [8.524, 3.873, 2.817], [3.926, 0.614, 1.299]], "N": [[4.773, 7.201, 4.583], [3.973, 0.163, 3.94], [1.239, 0.263, 1.366], [0.995, 3.415, 0.936], [1.919, 3.878, 3.228], [0.242, 7.309, 1.437], [7.162, 6.456, 1.588], [4.047, 5.15, 3.296], [7.334, 7.877, 3.699], [4.184, 2.637, 3.632], [4.051, 7.452, 2.224], [2.554, 5.57, 1.365], [3.489, 3.423, 1.451], [5.994, 3.613, 2.158], [6.231, 0.406, 5.288], [7.25, 8.964, 1.421]]}}, "run_times": ["melt and quenches on learned NEPs in LAMMPS, and an anneal on PET-MAD-S 1.6, 6 runs (99 to 101 atoms): 5,002 to 5,908 s each on 4 vCPUs (AMD EPYC).", "r²SCAN+rVV10 relaxation in VASP, 6 runs (99 to 101 atoms): 378 to 1,131 s each on 16 vCPUs (AMD EPYC, Intel Xeon).", "r²SCAN response to a field in VASP, 4 runs (99 to 101 atoms): 608 to 1,146 s each on 16 vCPUs (AMD EPYC).", "r²SCAN+rVV10 force constants in VASP, 4 runs (99 to 101 atoms): 319 to 870 s each on 16 vCPUs (AMD EPYC, Intel Xeon).", "r²SCAN+rVV10 elastic constants in VASP, 5 runs (99 to 101 atoms): 603 to 1,013 s each on 16 vCPUs (AMD EPYC).", "HSE06 levels in VASP, 4 runs (99 to 101 atoms): 46 to 69 s each on 16 vCPUs (AMD EPYC).", "r²SCAN optical spectrum in VASP, 4 runs (99 to 101 atoms): 143 to 463 s each on 16 vCPUs (AMD EPYC, Intel Xeon).", "a step, with no result: 3,221 s on 16 vCPUs (Intel Xeon).", "r²SCAN+rVV10 elastic constants in VASP, with no result: 415 s on 16 vCPUs (AMD EPYC)."]}